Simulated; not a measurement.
{"formula": "Ba2Pd6SnAs", "space_group": "R-3m", "property": "Bader charges", "method": {"name": "r²SCAN, with Bader's analysis of the density", "program": "our DFT code", "known_error": "In our tests on over 100 crystals, our DFT code's and VASP's mean charges of an element differed by 0.01 e in the median, and by about 0.3 e at most, in perchlorates, where our DFT code's match a calculation with all the electrons."}, "notes": ["A Bader charge is not an oxidation state: in a salt it's usually smaller, and in an alloy it also counts how the atoms share the space.", "Our own script averages the atoms' charges, and gives any maximum of the density on a bond between two like atoms of a non-metal or metalloid to those atoms.", "Electrons between the atoms, as in an electride, count as an atom's unless the density has a maximum there.", "The values leave out spin–orbit coupling."], "structure": {"cell": {"a": 6.74, "c": 17.533}, "sites": [["Ba", "6c", 0, 0, 0.2831], ["Pd", "18h", 0.1377, 0.8623, 0.1181], ["Sn", "3a", 0, 0, 0], ["As", "3b", 0, 0, 0.5]], "relaxed_in": "r²SCAN", "starting_structure": "a calculated one from the Alexandria database"}, "values": {"mean_charges_e": {"Ba": 1.35, "Pd": -0.49, "Sn": 0.4, "As": -0.17}, "mean_basin_volumes_Å3": {"Ba": 27.8, "Pd": 22.3, "Sn": 21.9, "As": 18.4}}, "ground_state": {"method": "r²SCAN", "program": "our DFT code", "energy_above_hull_meV_per_atom": 33, "magnetic_order": "none"}, "run_times": {"this_property": ["Our DFT code, r²SCAN single point with Bader charges (10 atoms, 432 k-points): 41 s on 4 vCPUs (AMD EPYC)."]}}